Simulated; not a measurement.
{"formula": "BaNiO3", "space_group": "P6_3/mmc", "property": "dielectric response", "method": {"name": "r²SCAN+U (U = 2.4 eV on Ni) perturbation theory, at 0 K", "program": "dft", "known_error": "In our tests against measurements, in r²SCAN without a U, electronic permittivities over 5, in transition metals' compounds, were typically 16% too high (12 crystals)."}, "notes": ["The indices and the reflectance, at normal incidence, hold well below the gap and above the vibrations, and the polarisability is by Clausius and Mossotti's relation. A single permittivity is a mean over directions, and the single index and the reflectance follow from the mean electronic permittivity. The principal indices are listed lowest first, and the birefringence is their spread.", "Tensors have x along a and y in the plane of a and b, and a Born tensor is that of the atom at its site's listed position, with a row for each direction of the field.", "The listed frequencies are harmonic, at Γ and transverse, with each degenerate set given once. Stability away from Γ wasn't calculated.", "The remaining notes are on the crystal's structure and ground state.", "In a compound of low-spin Fe, Co or Ni without moments, the gap in r²SCAN+U can be too wide as well as too narrow."], "caution": "Some of these results are doubtful; see the notes after them.", "values": {"static_permittivity": null, "electronic_permittivity": 5.5, "ionic_permittivity": null, "refractive_index": 2.34, "principal_refractive_indices": [2.095, 2.095, 2.777], "birefringence": 0.682, "reflectance_below_the_gap": 0.162, "electronic_polarisability_Å3_per_formula_unit": 9.46, "static_permittivity_tensor": null, "electronic_permittivity_tensor": [[4.39, 0, 0], [0, 4.39, 0], [0, 0, 7.71]], "born_charges_e": [{"site": "Ba", "mean": 3.06, "tensor": [[3.26, 0, 0], [0, 3.26, 0], [0, 0, 2.65]]}, {"site": "Ni", "mean": 2.45, "tensor": [[1.2, 0, 0], [0, 1.2, 0], [0, 0, 4.94]]}, {"site": "O", "mean": -1.84, "tensor": [[-1.04, 0, 0], [0, -1.94, 0], [0, 0, -2.53]]}], "infrared_active_frequencies_cm-1": [33, 140, 430, 488, 617], "permittivity_that_each_adds": null, "other_optical_frequencies_cm-1": [73, 118, 181, 307, 339, 353, 442, 461, 493, 530, 536, 642, 647], "highest_polar_longitudinal_frequency_cm-1": 668}, "structure": {"cell": {"a": 5.65, "c": 4.779}, "sites": [["Ba", "2c", "1/3", "2/3", 0.25], ["Ni", "2a", 0, 0, 0], ["O", "6h", 0.8531, 0.7062, 0.25]], "relaxed_in": "r²SCAN+U (U = 2.4 eV on Ni)", "starting_structure": "a calculated one from the Materials Project"}, "ground_state": {"method": "r²SCAN+U", "program": "dft", "energy_above_hull_meV_per_atom": 0, "magnetic_order": "none"}, "notes_on_the_results": {"notes": ["The static permittivity is too unsure to count as a result. It rests on a polar vibration so soft, at 33 cm⁻¹, that a small error in the forces would change it by more than a fifth. As calculated, the static permittivity would be 12.2 in the plane of a and b and 99.1 along c, with a mean of 41.2. The polar vibrations' mean frequency, weighted by what each adds and taken over inverse squares, is only roughly 36 cm⁻¹.", "The lowest optical vibration's kinetic energy is 44% Ba, 30% Ni and 26% O, and the highest one's 53% O and 47% Ni.", "The structure's symmetry forbids piezoelectricity.", "The remaining notes are on the crystal's structure and ground state.", "The crystal's relaxation began in space group P6_3mc with 10 atoms in the primitive cell, and ended within 0.03 Å of the higher symmetry of space group P6_3/mmc."]}, "run_times": {"this_property": ["r²SCAN+U DFPT Γ-point phonons, permittivity and Born charges with their ground state (10 atoms, 150 k-points, 6×6×6 k-mesh for the field's response in a reduced basis): 4.6 min on 16 vCPUs (AMD EPYC)."]}}